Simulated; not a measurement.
{"formula": "CsCdVCl6", "space_group": "C2", "property": "refractive index and optical absorption", "method": {"name": "r²SCAN+U+rVV10 by independent particles, moved to HSE06's gap, without excitons, local fields, phonons or spin–orbit coupling", "program": "dft", "known_error": "We have no test on magnets, and in our tests on 54 other crystals with direct gaps over 1.2 eV, it missed the refractive index measured below the gap by 3% on average."}, "notes": ["In a magnet one shift for all transitions is crude, and those within an ion's own shell, which colour many such crystals, are missing.", "The onsets share the error of HSE06's gap. In our tests on 44 magnetic insulators of 3d metals, HSE06 missed the measured gap, mostly an edge of absorption, by 0.7 eV on average, and was usually too wide.", "The remaining notes are on the crystal's structure and ground state.", "The crystal's structure is within 0.1 Å of space group P312.", "In our tests on five chlorides and bromides, the gap in r²SCAN with a U was up to 1.5 eV too narrow.", "r²SCAN+U+rVV10 can choose the wrong magnetic order, or give one to a crystal that really has none.", "With a U, an order of the d orbitals can distort a crystal far more than it really does."], "caution": "Some of these results are doubtful; see the notes after them.", "values": {"refractive_index_at_long_wavelengths": 1.7, "electronic_permittivity": 2.87, "refractive_index_at_589_nm": 1.73, "refractive_index_at_589_nm_by_polarisation": {"at 18° from c": 1.71, "at 18° from a": 1.73, "along b": 1.74}, "birefringence_at_long_wavelengths": 0.019, "birefringence_at_589_nm": 0.023, "abbe_number": 29, "onset_of_direct_absorption_at_1_per_μm_eV": 3.2, "onset_above_band_gap_eV": 0.14, "onset_of_direct_absorption_at_10_per_μm_eV": 5.45, "direct_absorption_at_589_nm_per_μm": 0, "efficiency_of_an_ideal_solar_cell_0.5_μm_thick_by_direct_absorption_percent": 0.6}, "structure": {"cell": {"a": 6.522, "b": 11.346, "c": 7.663, "beta": 90.17}, "sites": [["Cs", "2a", 0, 0, 0], ["Cd", "2b", 0, 0.3334, 0.5], ["V", "2b", 0, 0.6668, 0.5], ["Cl", "4c", 0.1238, 0.5121, 0.6876], ["Cl", "4c", 0.1635, 0.8075, 0.6851], ["Cl", "4c", 0.2003, 0.176, 0.682]], "relaxed_in": "r²SCAN+U+rVV10 (U = 1 eV on V)", "starting_structure": "a calculated one from the Alexandria database"}, "ground_state": {"method": "r²SCAN+U+rVV10", "program": "dft", "energy_above_hull_meV_per_atom": 46, "magnetic_order": "antiferromagnetic"}, "notes_on_the_results": {"notes": ["Every transition is moved up by 1.44 eV, which makes the least direct gap 3.06 eV, as in HSE06. That is also its band gap.", "The transition across r²SCAN+U+rVV10's least direct gap is forbidden or nearly so: its Kane energy 2|p|²/m is under 0.01 eV. No transition at that point up to 3.0 eV higher has a mean Kane energy of 1 eV.", "Some polarisation reaches 1 per μm at 3.18 eV, but from 3.26 to 3.80 eV none does, and only at 4.25 eV do they all. The first polarisation lies at 8° from a and the last along b, 90° apart. In between, the strongest absorption falls back to 0.00 per μm, at 3.42 eV.", "Up to 10 eV, the mean ε₂, smoothed by 0.1 eV, has peaks of 0.66 at 4.6 eV, 2.9 at 7.3 eV and 2.9 at 8.1 eV.", "Sunlight (AM1.5G) offers 1.5 mA/cm² above the band gap of 3.06 eV, of which a film 500 nm thick on a mirror, with no reflection at its front, absorbs 0.3. With only the radiative loss of a perfect absorber with that gap, a film's efficiency would be 0.6%.", "A weaker band lies below the main absorption, and the onset at 1 per μm may be either's.", "The remaining notes are on the crystal's structure and ground state.", "The crystal's relaxation began in space group P312 with 9 atoms in the primitive cell, and didn't keep that symmetry."]}, "run_times": {"this_property": ["HSE06 single point with band energies (18 atoms, 12 k-points, bands at 3 k-points, spin-polarised): 77 s on 16 vCPUs (Intel Xeon).", "r²SCAN+U+rVV10 single point with independent-particle optics (18 atoms, 72 k-points, 36-point k-mesh for the optics, 193 bands, k·p interpolation between the k-points, spin-polarised): 79 s on 16 vCPUs (Intel Xeon).", "r²SCAN+U+rVV10 single point with independent-particle optics (18 atoms, 72 k-points, 1 k-point for the optics, 45 empty bands, spin-polarised): 2.3 min on 16 vCPUs (Intel Xeon).", "Together these used 78 vCPU-minutes."]}}